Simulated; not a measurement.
{"formula": "CaCuAu3", "space_group": "I4mm", "property": "Bader charges", "method": {"name": "r²SCAN, with Bader's analysis of the density", "program": "our DFT code", "known_error": "In our tests on over 100 crystals, our DFT code's and VASP's mean charges of an element differed by 0.01 e in the median, and by about 0.3 e at most, in perchlorates, where our DFT code's match a calculation with all the electrons."}, "notes": ["Sites are numbered by element in the order of the structure's list, and are given only where an element's atoms differ by 0.05 e or more.", "A Bader charge is not an oxidation state: in a salt it's usually smaller, and in an alloy it also counts how the atoms share the space.", "Our own script averages the atoms' charges, and gives any maximum of the density on a bond between two like atoms of a non-metal or metalloid to those atoms.", "Electrons between the atoms, as in an electride, count as an atom's unless the density has a maximum there.", "The values leave out spin–orbit coupling."], "values": {"mean_charges_e": {"Ca": 1.49, "Cu": 0.02, "Au": -0.5}, "charges_of_unlike_sites_e": {"Au1": -0.75, "Au2": -0.38}, "mean_basin_volumes_Å3": {"Ca": 14.0, "Cu": 14.8, "Au": 23.6}}, "structure": {"cell": {"a": 4.088, "c": 11.903}, "sites": [["Ca", "2a", 0, 0, 0], ["Cu", "2a", 0, 0, 0.4013], ["Au", "2a", 0, 0, 0.6063], ["Au", "4b", 0, 0.5, 0.2716]], "relaxed_in": "r²SCAN", "starting_structure": "a calculated one from the Alexandria database"}, "ground_state": {"method": "r²SCAN", "program": "our DFT code", "energy_above_hull_meV_per_atom": 91, "magnetic_order": "none"}, "run_times": {"this_property": ["Our DFT code, r²SCAN single point with Bader charges (5 atoms, 864 k-points): 27 s on 4 vCPUs (Intel Xeon)."]}}